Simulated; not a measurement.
{"formula": "BaNiZn11", "space_group": "C2/m", "property": "Bader charges", "method": {"name": "r²SCAN, with Bader's analysis of the density", "program": "our DFT code", "known_error": "In our tests on over 100 crystals, our DFT code's and VASP's mean charges of an element differed by 0.01 e in the median, and by about 0.3 e at most, in perchlorates, where our DFT code's match a calculation with all the electrons."}, "notes": ["Sites are numbered by element in the order of the structure's list, and are given only where an element's atoms differ by 0.05 e or more.", "A Bader charge is not an oxidation state: in a salt it's usually smaller, and in an alloy it also counts how the atoms share the space.", "Our own script averages the atoms' charges, and gives any maximum of the density on a bond between two like atoms of a non-metal or metalloid to those atoms.", "Electrons between the atoms, as in an electride, count as an atom's unless the density has a maximum there."], "structure": {"cell": {"a": 4.973, "b": 12.878, "c": 6.966, "beta": 109.75}, "sites": [["Ba", "2a", 0, 0, 0], ["Ni", "2d", 0, 0.5, 0.5], ["Zn", "2c", 0, 0, 0.5], ["Zn", "4e", 0.25, 0.25, 0], ["Zn", "8j", 0.1133, 0.3817, 0.2484], ["Zn", "8j", 0.1847, 0.1752, 0.3622]], "relaxed_in": "r²SCAN", "starting_structure": "a calculated one from the Alexandria database"}, "values": {"mean_charges_e": {"Ba": 1.09, "Ni": -0.38, "Zn": -0.06}, "charges_of_unlike_sites_e": {"Zn1": -0.03, "Zn2": -0.14, "Zn3": -0.1, "Zn4": 0.0}, "mean_basin_volumes_Å3": {"Ba": 24.0, "Ni": 14.4, "Zn": 15.6}}, "ground_state": {"method": "r²SCAN", "program": "our DFT code", "energy_above_hull_meV_per_atom": 106, "magnetic_order": "none"}, "run_times": {"this_property": ["Our DFT code, r²SCAN single point with Bader charges (13 atoms, 450 k-points): 29 s on 16 vCPUs (AMD EPYC)."]}}